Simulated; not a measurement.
{"step": "CH2NH2* → CH2NH* + H*", "face": "TiN(100)", "about": "Part of a network of reactions for the thermal atomic layer deposition of TiN on itself. The slab was cut from the crystal at rev-vdW-DF2's lattice (a = 4.230 Å), and is 6.4 Å thick, with its lowest 50% of atoms held and N and Ti outermost. In rev-vdW-DF2 it had the lowest surface energy of 6 endings with the film's own formula, of 6 low-index faces that aren't polar, each in its smallest cell. In rev-vdW-DF2's tests of this slab with Cl, CO and an adatom, a finer k-mesh than the energies' moved an energy of adsorption by up to 0.03 eV (1.4%), a wider cell (where the site was the same) by 0.010 eV (0.5%), and more held layers by 0.12 eV (6.2%), where the percentages are of those energies' mean size. Its low work function can bring the program's warning of density in the vacuum, but 7.5 Å more vacuum moved the energies of NH₃, NH₂ and Br by under 0.001 eV (0.1% of their binding). Vibrations are taken on a rigid slab, so by the reduced mass the stretch of a bond to one of its N, other than H's, can be a quarter or more too low.", "method": "Plane-wave PAW DFT in our DFT code. rev-vdW-DF2 made the structures and vibrations, from starts that learned potentials proposed, and r²SCAN+rVV10, optB88-vdW and RPBE are single points on those structures. optB88-vdW is close kin to rev-vdW-DF2, so their agreement shows little, and RPBE has no dispersion, so it binds large fragments too weakly. A star marks what is adsorbed. Each fragment is alone in its cell on a clean face, where a film that grows is crowded and rough. Energies are electronic, with no zero-point energy unless they say so. The slab is Ti48N48, with its lowest 48 atoms held, in a cell of 1.07 nm² by 25 Å, with a dipole correction. Its k-mesh is 2×2 shifted for structures and 3×3 for energies, which are extrapolated from a Gaussian smearing of 0.2 eV. Each energy had a search for lower electronic states. rev-vdW-DF2's also tested for a magnet, and the other methods have spin only where it found one. Wavenumbers are with the slab held still, so by the reduced mass the stretch of a bond to one of its atoms is too low, by up to about half where that atom is much the lighter. Reactants and products are each at their lowest found, and apart, from runs that aren't among those timed here. Atoms count as bonded within 1.22 times the sum of their covalent radii plus 0.1 Å, and hollows of different stacking aren't told apart.", "search": "The learned potential PET-MAD began 18 scans and 40 guesses with the bonds half made, and refined the lowest, which it also tried at 24 other places. Another learned potential climbed from 32 copies of the lowest tops. DFT tried 1 of the lowest paths, and a lower one may exist. Moves between sites and conformers are taken to be faster than the step. One calculator jumped between all these structures, which is the likely cause of any warning on its trajectory's energy.", "known_errors": ["Against 15 barriers of small molecules on Ru, Rh, Ir and NiAl, derived from measurements (three are those of functionals that match molecular beams, one of them RPBE), the mean absolute error was 0.41 eV (46% of the mean size) in rev-vdW-DF2, 0.50 (55%) in r²SCAN+rVV10, 0.35 (39%) in optB88-vdW and 0.16 (18%) in RPBE. On average rev-vdW-DF2 put the 7 from the gas 0.56 eV (77%) too low, the 5 splittings on the surface 0.29 eV (31%) too low and the 3 recombinations 0.28 eV (22%) too high. In rev-vdW-DF2, 29 differences between them of over 0.2 eV (0.87 on average) were 58% off, and 86% had the right sign. So rev-vdW-DF2 missed our pass mark (0.2 eV and 25%, with differences under 50% off and 85% right in sign). RPBE met it. Trends between faces are barely tested. No measured case had a halogen, a precursor or a large ligand, or was on Mo or a silicide.", "A random 162 steps were searched again on PET-MAD alone, about three times as hard and from another seed. In rev-vdW-DF2 its top was over 0.1 eV lower (about 14% of a typical barrier) in 24, and that much higher in 11. Only 10 of the lower ones were converged saddles that lead to the products, and those were at most 0.5 eV lower.", "As a test of the program alone, VASP made r²SCAN+rVV10 single points on the same structures for 1099 steps of smaller fragments without spin. Its barriers differed from our DFT code's by a mean 0.004 eV (0.6% of their mean size), and by at most 0.03."], "outcome": "The top is a saddle that was converged on DFT's forces, with a negative curvature along its mode. DFT relaxations from its two sides gave the structures before and after it. Those could stop at 0.05 eV/Å, so either may be a shelf and no true minimum.", "top_above_the_reactants_eV": {"rev-vdW-DF2": 1.25, "r²SCAN+rVV10": 1.25, "optB88-vdW": 1.3, "RPBE": 1.34, "range": "0.09 eV, 7% of their mean size (0.05 eV without RPBE)"}, "reaction_energy_eV": {"rev-vdW-DF2": 0.75, "r²SCAN+rVV10": 0.83, "optB88-vdW": 0.69, "RPBE": 0.64, "range": "0.19 eV, 26% of their mean size (0.14 eV without RPBE)", "signs": "agree"}, "rates": {"about": "By transition-state theory, at kT/h over the highest in free energy of the top and the two sides, with no tunnelling, diffusion or count of equivalent paths. Where two fragments meet, a constant is per site, and is to be multiplied by both coverages. The adsorbate's atoms vibrate harmonically on a rigid slab, with imaginary modes and those under 50 cm⁻¹ raised to that, which understates the entropy of what is loosely bound.", "°C": [200, 300, 400], "forward": {"rev-vdW-DF2_zero_point_change_to_the_top_eV": -0.17, "rev-vdW-DF2_prefactor_over_the_top_at_300_°C_per_s": "1.0e+12", "log10_rate_constant_per_s": {"rev-vdW-DF2": [0.5, 2.5, 4.0], "r²SCAN+rVV10": [0.4, 2.5, 3.9], "optB88-vdW": [-0.1, 2.0, 3.5], "RPBE": [-0.5, 1.7, 3.2], "range": [1.0, 0.8, 0.8], "range_without_RPBE": [0.6, 0.5, 0.5]}}, "backward": {"rev-vdW-DF2_zero_point_change_to_the_top_eV": 0.0, "rev-vdW-DF2_prefactor_over_the_top_at_300_°C_per_s": "2.6e+11", "log10_rate_constant_per_s": {"rev-vdW-DF2": [6.2, 7.1, 7.7], "r²SCAN+rVV10": [7.0, 7.7, 8.2], "optB88-vdW": [5.0, 6.1, 6.9], "RPBE": [4.0, 5.3, 6.2], "range": [3.0, 2.4, 2.0], "range_without_RPBE": [2.0, 1.6, 1.3]}}}, "in_rev-vdW-DF2": {"apart": {"CH2NH2*": "C to 1 Ti; N to 1 Ti", "CH2NH*": "N to 1 Ti", "H*": "H to 1 Ti"}, "along_the_path": {"before": {"eV_against_the_top_on_the_structures_mesh": -1.27, "parting_N4–H6_Å": 1.02, "bonded": "C to 1 Ti; N to 1 Ti"}, "top": {"eV_against_the_top_on_the_structures_mesh": 0.0, "parting_N4–H6_Å": 1.49, "bonded": "C to 1 Ti; N to 1 Ti; H to 1 N and 1 Ti"}, "after": {"eV_against_the_top_on_the_structures_mesh": -0.02, "parting_N4–H6_Å": 1.75, "bonded": "C to 1 Ti; N to 1 Ti; H to 1 N"}}, "at_the_top": {"bonds_to_the_slab_Å": {"C1–Ti(s)": [2.26], "N4–Ti(s)": [2.07], "H6–N(s)": [1.15], "H6–Ti(s)": [2.08]}, "own_bonds_Å": {"C1–H2": 1.11, "C1–H3": 1.11, "C1–N4": 1.46, "N4–H5": 1.02}, "bader_charge_e": -0.52, "bader_charges_e": {"C1": -0.02, "H2": -0.04, "H3": -0.04, "N4": -1.16, "H5": 0.33, "H6": 0.42}, "work_function_eV": {"clean": 3.17, "with_it": 3.4}, "d_band_centre_of_the_bonded_atoms_when_clean_eV": 0.79, "largest_move_of_a_slab_atom_Å": 0.24, "wavenumbers_cm-1": "401i 190 228 368 418 452 506 747 906 1006 1080 1146 1201 1397 1489 2831 2888 3346", "structure_Å": "C1 0.00 0.00 2.12; H2 -0.30 0.77 2.85; H3 0.97 -0.43 2.45; N4 -1.03 -1.02 1.93; H5 -1.50 -1.34 2.79; H6 -1.72 -0.08 1.00; Ti(s) 0.44 0.76 0.04; Ti(s) -1.23 -1.86 0.05; N(s) -1.75 0.40 -0.04"}}, "run_times": ["a search for a fragment's poses with the learned potential PET-MAD (102 atoms): 81 s on 16 vCPUs (AMD EPYC).", "a search for a step's saddles with the learned potential PET-MAD (102 atoms): 523 s on 16 vCPUs (Intel Xeon).", "rev-vdW-DF2 search for a saddle and its ends in our DFT code, with the learned potential PET-MAD choosing the steps (102 atoms): 447 s on 16 vCPUs (Intel Xeon).", "rev-vdW-DF2 relaxation of a slab in our DFT code (96 atoms): 72 s on 16 vCPUs (Intel Xeon).", "rev-vdW-DF2 single point on a slab in our DFT code, with a search for lower electronic states, 3 runs (96 to 102 atoms): 53 to 339 s each on 16 vCPUs (AMD EPYC, Intel Xeon).", "r²SCAN+rVV10 single point on a slab in our DFT code, with a search for lower electronic states, 2 runs (96 to 102 atoms): 141 to 1,153 s each on 16 vCPUs (AMD EPYC, Intel Xeon).", "optB88-vdW single point on a slab in our DFT code, with a search for lower electronic states, 2 runs (96 to 102 atoms): 53 to 71 s each on 16 vCPUs (AMD EPYC).", "RPBE single point on a slab in our DFT code, with a search for lower electronic states, 2 runs (96 to 102 atoms): 62 to 125 s each on 16 vCPUs (Intel Xeon).", "searches for saddles and their ends with a learned potential, and not DFT (102 atoms): 31 s on one shared H100.", "rev-vdW-DF2 force constants of an adsorbate by finite differences in our DFT code (102 atoms): 633 s on 16 vCPUs (Intel Xeon)."]}